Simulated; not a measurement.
{"formula": "CuAlSe2", "space_group": "P-4m2", "property": "large polarons", "method": {"name": "r²SCAN+rVV10, by Fröhlich's model and Feynman's solution of it, from the band masses, the Born charges and the vibrations at Γ, with the response to a field in r²SCAN", "program": "dft", "known_error": "In our tests on six simple semiconductors and halides, the electrons' coupling lay within 20% of the value that follows from measurements in five (listed by Devreese, arXiv:cond-mat/0004497) and was half of it in CuCl (whose measured phonon we took from memory), and holes, edges of d or f bands and compounds of Pb, Bi or Po weren't tested."}, "notes": ["Spin–orbit coupling is left out. Where an edge is made of the levels of Se, other than s levels, it can change that carrier's mass severalfold, and the other values change with the mass.", "Masses are in electron masses, at the polar phonons' energy from each band edge, and α is the Fröhlich coupling. The model leaves out short-range forces, which can trap a carrier whatever its α.", "The remaining notes are on the crystal's structure and ground state.", "r²SCAN+rVV10 puts Cu's and Ag's filled d levels too high, so such a compound's gap is typically 0.6 to 1.1 eV too narrow, and can close."], "values": {"electron_frohlich_coupling": 0.39, "electron_polaron_binding_meV": 15, "electron_polaron_mass_m_e": 0.23, "hole_frohlich_coupling": 0.714, "hole_polaron_binding_meV": 27, "hole_polaron_mass_m_e": 0.72, "mean_longitudinal_polar_phonon_meV": 38}, "structure": {"cell": {"a": 3.868, "c": 5.691}, "sites": [["Cu", "1a", 0, 0, 0], ["Al", "1b", 0.5, 0.5, 0], ["Se", "2g", 0, 0.5, 0.2667]], "relaxed_in": "r²SCAN+rVV10", "starting_structure": "a calculated one from the Alexandria database"}, "ground_state": {"method": "r²SCAN+rVV10", "program": "dft", "energy_above_hull_meV_per_atom": 100, "magnetic_order": "none"}, "notes_on_the_results": {"notes": ["ε∞ is 6.11 and ε₀ is 8.56, and 1/ε∞ − 1/ε₀, as a mean over directions, is 0.0443. The longitudinal polar modes that screen most lie between 22 and 47 meV.", "Electrons, at Γ: the conductivity mass is 0.22, and α uses ⟨√m⟩² = 0.22. Summed over the polar modes, α is 0.39, and with a mean phonon of 38 meV the length √(ħ/2mω) is 21.4 Å. The polaron is bound by 14.8 meV, and its mass is 0.23.", "Holes, at Γ: the conductivity mass is 0.62, and α uses ⟨√m⟩² = 0.74, over 2 bands. Summed over the polar modes, α is 0.71, and with a mean phonon of 38 meV the length √(ħ/2mω) is 11.6 Å. The polaron is bound by 27.3 meV, and its mass is 0.72. With the band's anisotropy, the coupling is taken to add to the polaron's mass as α = 0.86 would in a round band. By direction and band, the masses run from about 0.20 to 3.2 or more, so one mass stands for them only roughly.", "The remaining notes are on the crystal's structure and ground state.", "The crystal lies 100 meV per atom above another structure of this formula, a measured one (COD 1542202) in space group I-42d."]}, "run_times": {"this_property": ["r²SCAN+rVV10 finite-difference Γ-point phonons with their ground state (4 atoms, 245 k-points): 12 s on 16 vCPUs (AMD EPYC).", "r²SCAN DFPT permittivity and Born charges with their ground state (4 atoms, 245 k-points, 700-point k-mesh for the density and further k-points of its own for the field's response): 35 s on 4 vCPUs (AMD EPYC).", "r²SCAN+rVV10 single point with band energies (4 atoms, 100 k-points, bands at 49 k-points): 8 s on 4 vCPUs (Intel Xeon).", "Together these used 6.1 vCPU-minutes."]}}